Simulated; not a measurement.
{"property": "core-level binding energies and their shifts (XPS)", "surface": "β-Si₃N₄(0001) with 6.0 NH₂ and 6.0 NH per nm²", "species": "SiCl4 (silicon tetrachloride), adsorbed whole. Its Si is bonded to 1 N of the surface. It accepts 3 hydrogen bonds.", "structure_from": "r²SCAN+rVV10 in our DFT code relaxed it, after a search with a learned potential. It's a structure in which the adsorbate stays whole, but not the lowest.", "series": ["Core levels after adsorption of the chlorosilanes on β-Si₃N₄(0001) with 6.0 NH₂ and 6.0 NH per nm², changing the number of Cl", "Core levels after adsorption of the methylchlorosilanes on β-Si₃N₄(0001) with 6.0 NH₂ and 6.0 NH per nm², changing the number of Cl", "Core levels after adsorption of the compounds SiX4 on β-Si₃N₄(0001) with 6.0 NH₂ and 6.0 NH per nm², changing the ligands", "Core levels after adsorption of the compounds MCl4 on β-Si₃N₄(0001) with 6.0 NH₂ and 6.0 NH per nm², changing the central atom M", "Core levels after adsorption of SiCl4 on NHx-ended nitrides, changing the nitride", "Core levels after adsorption of SiCl4 on NHx-ended silicon nitride, changing its form and face", "Core levels after adsorption of SiCl4 on the metals, nitrides and oxides that meet in selective deposition, changing the surface", "Core levels after adsorption of SiCl4 on β-Si₃N₄(0001), changing how the surface is ended"], "slab": "The slab was cut from the bulk crystal, with five atomic planes. Its lowest layers are held at the bulk's places, and their cut bonds are capped with H. Its top was annealed with the learned potential PET-MAD-S 1.6, and r²SCAN+rVV10 then chose among several forms. Here its cell has 46 Si, 69 N, 45 H and 4 Cl in all, on 1.50 nm², which makes 0.67 of the added species per nm². The crystal's own narrow channels run straight through the slab, to its held back.", "definition": "A binding energy is the energy that takes one electron out of that atom's core shell, with the other electrons relaxed and the nuclei held, as in the main line of an X-ray photoelectron spectrum (XPS). It counts from the clean face's vacuum level, with the substrate's own lines held where they are on the clean face, as spectra are aligned in practice. A measured spectrum counts from the sample's Fermi level, and so lies several eV lower, so it's the distances between the lines here, the substrate's included, that compare with one. A shift is this line less the other, so that a positive one is a higher binding energy. Its initial-state part is the change in the depth of the shell's Kohn–Sham level without a hole, and its final-state part is the rest, which is negative where the hole is better screened. Satellites, multiplets and vibrations are left out.", "method": "Plane-wave PAW DFT in VASP 6.6.1, in r²SCAN, HSE06 and PBEsol, all on that one structure, with a cutoff of 450 eV, real-space projectors, Gaussian smearing of 0.05 eV, the Γ point, and the Coulomb kernel cut off across the vacuum. The PAW files are Si_GW, N_GW, H and Cl_GW. Each energy is the difference of two self-consistent total energies, with and without the hole (ΔSCF). The hole is spherical and has no spin, and the rest of the core is frozen. The runs have no spin. The electron leaves the slab. Our own classical correction turns the thin slab, with a hole in every cell, into a thick solid with one hole. It treats the hole as a charge in a layered dielectric (after Komsa and Pasquarello, Phys. Rev. Lett. 110, 095505, 2013), whose permittivity is the slab's own answer to a field in r²SCAN. With a hole the bands' fillings are held, with few or no empty bands, so VASP's warnings of too few bands and of their order are expected. The energy is minimised until a step gains under 3 meV, or for at most 16 steps (twice, if those still gain over 30), in PBEsol from the ground state's orbitals, and then in each other functional from the last one's. That aims at the state which grows out of the ground state, though where the hole pulls an empty level down, electrons can drift into it. Charges are Bader's, from critic2, and count the hole's own. They're only a rough guide to a shift, since a hole makes its atom's basin swell, and the border between two atoms of one element moves easily. So a species' gain of Bader electrons overstates what the hole draws from the slab, most of all where its atom is bonded to the surface. A bond here is a distance within about 0.4 Å of the sum of two covalent radii.", "scale": "The calculation gives only differences, so each functional is made to match one measured line of each element, which no shift depends on: Si 2p3/2 at 107.1 eV in SiH4 gas (our estimate from the 107.3 eV that Ozaki et al., 2016 give for Si 2p, which we take for the doublet's centre); Cl 2p3/2 at 207.39 eV in HCl gas (as given by Beach, 1985); N 1s at 405.52 eV in NH3 gas (as given by Jana and Herbert, 2023).", "known_errors": "Our lab check was on OH, water and small molecules on oxides, half of them on TiO₂. r²SCAN missed 14 measured shifts between two lines of one element in one sample by 0.30 eV on average, or 11% of their mean size (HSE06 by 0.31 eV and PBEsol by 0.29 eV), and by 1.1 at most, and had the right sign in 14 of the 14 of 0.2 eV or more. It missed 4 distances between lines of unlike elements by 0.34 eV on average, or 0.16% (HSE06 by 0.26 eV and PBEsol by 0.53 eV), and by 0.5 at most. That met our own marks. It had no case like this one, with such a species on this sort of substrate, so these values' errors may be larger. On the molecules by which we chose the PAW files, r²SCAN's shifts differed on average from those of all-electron PySCF, whose whole core relaxes, by 0.18 eV for Si (7%; 6 molecules; 0.11 eV in the final-state part alone), 0.09 eV for Cl (3%; 7 molecules; 0.03 eV in the final-state part alone) and 0.04 eV for N (1%; 8 molecules; 0.02 eV in the final-state part alone). In tests on a few insulators and semiconductors, a line moved by 0.03 eV on average and 0.16 at most with the holes twice as far apart, at the same coverage (21 holes, in PBEsol); by 0.03 eV on average and 0.10 at most with a thicker slab (9 holes, in PBEsol); by 0.01 eV on average and 0.08 at most with a finer k-mesh (15 holes, in PBEsol); by 0.03 eV on average and 0.13 at most with a cutoff of 600 eV and exact projectors (9 holes, in r²SCAN). Between our thin slabs of one compound, the distance of the substrate's own lines from each other varies by up to about 0.4 eV (0.7 in SrTiO₃). No shift of a surface species from a free molecule was checked against measurements, and such a one also has the error of the face's vacuum level. The lines are for this coverage, and include the field of the species in the other cells. In three PBEsol tests outside metals, a quarter of the coverage moved a line by 0.14 to 0.37 eV, or 14 to 27% of the species' change to the vacuum level. A line also depends on its structure: bonds 0.02 Å shorter moved one molecule's Hf 4f by 0.22 eV.", "substrate": {"about": "Its own lines are of a hole on one atom near the clean slab's middle, which is only 4 Å under its outermost atoms, moved by their initial-state shifts to the mean of that element's atoms there.", "binding_energy_eV": {"Si 2p3/2": {"r²SCAN": 104.67, "HSE06": 104.68, "PBEsol": 104.55}, "N 1s": {"r²SCAN": 400.42, "HSE06": 400.44, "PBEsol": 400.55}}, "standard_deviation_of_those_atoms'_levels_in_r²SCAN_eV": {"Si": 0.05, "N": 0.1}, "electronic_permittivity_in_the_slab's_middle_in_r²SCAN": 4.1, "change_of_the_vacuum_level_from_the_clean_face's_in_r²SCAN_eV": 1.32}, "lines": [{"line": "Si 2p3/2", "atom": "Si1", "which_is": "Si in SiCl4, bonded to 4 Cl, and to N of the surface", "atoms_like_it_with_itself": 1, "bond_lengths_ang": {"Cl": [2.07, 2.09, 2.19, 2.23], "surface N": [1.84]}, "height_over_the_clean_face's_outermost_heavy_atom_ang": 1.8, "binding_energy_eV": {"r²SCAN": 107.34, "HSE06": 107.43, "PBEsol": 107.1}, "shifts": [{"from": "the substrate's own line", "eV": {"r²SCAN": 2.67, "HSE06": 2.75, "PBEsol": 2.55}, "initial-state_part_in_r²SCAN_eV": 2.62, "final-state_part_in_r²SCAN_eV": 0.05}, {"from": "free SiCl4's Si bonded to 4 Cl", "eV": {"r²SCAN": -2.86, "HSE06": -2.85, "PBEsol": -2.89}, "initial-state_part_in_r²SCAN_eV": -1.6, "final-state_part_in_r²SCAN_eV": -1.26}], "in_r²SCAN": {"bader_charge_without_and_with_the_hole_e": [2.9, 2.24], "species'_gain_of_bader_electrons_with_the_hole": 0.35, "correction_for_the_hole's_images_already_included_eV": 2.36}}, {"line": "Cl 2p3/2", "atom": "Cl2", "which_is": "Cl in SiCl4, bonded to Si", "atoms_like_it_with_itself": 2, "bond_lengths_ang": {"Si": [2.23]}, "hydrogen_bonds": ["accepted from N, 2.51 Å from the H"], "height_over_the_clean_face's_outermost_heavy_atom_ang": 2.1, "binding_energy_eV": {"r²SCAN": 202.67, "HSE06": 202.63, "PBEsol": 202.71}, "shifts": [{"from": "free SiCl4's Cl bonded to Si", "eV": {"r²SCAN": -4.05, "HSE06": -4.08, "PBEsol": -3.98}, "initial-state_part_in_r²SCAN_eV": -2.76, "final-state_part_in_r²SCAN_eV": -1.29}], "in_r²SCAN": {"bader_charge_without_and_with_the_hole_e": [-0.75, 0.0], "species'_gain_of_bader_electrons_with_the_hole": 0.13, "range_of_the_like_atoms'_initial-state_shifts_from_this_one_eV": [0.0, 0.09], "correction_for_the_hole's_images_already_included_eV": 2.39}}, {"line": "Cl 2p3/2", "atom": "Cl3", "which_is": "Cl in SiCl4, bonded to Si", "atoms_like_it_with_itself": 2, "bond_lengths_ang": {"Si": [2.07]}, "height_over_the_clean_face's_outermost_heavy_atom_ang": 3.0, "binding_energy_eV": {"r²SCAN": 203.61, "HSE06": 203.59, "PBEsol": 203.59}, "shifts": [{"from": "free SiCl4's Cl bonded to Si", "eV": {"r²SCAN": -3.11, "HSE06": -3.13, "PBEsol": -3.11}, "initial-state_part_in_r²SCAN_eV": -2.02, "final-state_part_in_r²SCAN_eV": -1.09}], "in_r²SCAN": {"bader_charge_without_and_with_the_hole_e": [-0.74, 0.02], "species'_gain_of_bader_electrons_with_the_hole": 0.12, "range_of_the_like_atoms'_initial-state_shifts_from_this_one_eV": [0.0, 0.06], "correction_for_the_hole's_images_already_included_eV": 2.46}}, {"line": "N 1s", "atom": "N4", "which_is": "surface N bonded to 2 H and Si, and to Si of the species", "atoms_like_it_with_itself": 1, "bond_lengths_ang": {"H": [1.02, 1.06], "Si": [1.86], "species Si": [1.84]}, "hydrogen_bonds": ["donated to N, 1.72 Å from the H"], "height_over_the_clean_face's_outermost_heavy_atom_ang": 0.0, "binding_energy_eV": {"r²SCAN": 403.41, "HSE06": 403.46, "PBEsol": 403.34}, "shifts": [{"from": "the substrate's own line", "eV": {"r²SCAN": 2.99, "HSE06": 3.02, "PBEsol": 2.79}, "initial-state_part_in_r²SCAN_eV": 2.52, "final-state_part_in_r²SCAN_eV": 0.47}], "in_r²SCAN": {"bader_charge_without_and_with_the_hole_e": [-1.8, -1.56], "correction_for_the_hole's_images_already_included_eV": 2.16}}], "agreement_of_the_functionals": {"shifts_whose_sign_they_agree_on": 5, "shifts_whose_sign_they_disagree_on": 0, "their_mean_span": "0.12 eV, or 4% of the shifts' mean size"}, "clean_face's_top_atoms'_binding_energies_in_r²SCAN_eV": ["N bonded to 2 H and Si, 0.0 Å deep: 402.16", "Si bonded to 4 N, 1.4 Å deep: 104.83", "N bonded to H and 2 Si, 1.5 Å deep: 400.95", "N bonded to 3 Si, 1.2 Å deep: 400.59", "Si bonded to 4 N, 2.9 Å deep: 104.71", "N bonded to 3 Si, 2.9 Å deep: 400.64"], "structure": {"about": "In Å, with z along the outward normal. The atoms with lines are numbered, and the rest of the species and the slab's nearest atoms follow.", "cell_ang": [[13.158, 0.0, 0.0], [-6.579, 11.395, 0.0], [0.0, 0.0, 22.0]], "atoms": ["Si1 0.00 0.00 0.00", "Cl2 -1.97 0.99 0.30", "Cl3 -0.54 -1.61 1.19", "N4 -0.49 -0.27 -1.75", "Cl 0.93 1.66 0.86", "Cl 1.95 -0.87 -0.49", "H -1.50 -0.47 -1.68", "H -0.10 -1.18 -2.13", "Si -0.58 0.86 -3.22", "H 2.36 0.43 -2.46", "H -3.48 0.15 -1.53", "H 1.86 3.20 -0.91", "H -1.56 3.27 -0.93", "N -2.26 1.07 -3.28", "N 0.18 -2.47 -3.23", "H 4.12 0.68 -1.49", "N -0.13 -0.04 -4.62", "H 1.01 -2.66 -2.65", "N 0.13 2.38 -2.97", "H -2.58 1.77 -2.61", "N 4.73 -0.08 -1.75", "H 4.01 -2.12 -2.57", "H 5.14 -0.51 -0.94", "H -1.40 -4.02 -0.89", "Si 0.63 -1.61 -4.65", "H 1.75 -4.22 -0.93", "N -4.37 -0.25 -1.77", "N 2.49 1.04 -3.27", "H 3.24 -3.83 -1.60", "N -1.91 3.71 -1.76"]}, "run_times": ["the ground state of a slab in VASP, in PBEsol and then r²SCAN and then HSE06, with its answer to a field (164 atoms): 1,327 s on 16 vCPUs (AMD EPYC).", "a core hole of a slab in VASP, in PBEsol and then r²SCAN and then HSE06, 4 runs (164 atoms): 683 to 1,184 s each on 16 vCPUs (AMD EPYC, Intel Xeon)."]}